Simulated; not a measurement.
{"material": "amorphous Sb₅₂Sn₁₂Te₃₆", "nominal_atomic_percent": {"Sb": 52.0, "Sn": 12.0, "Te": 36.0}, "how_its_cells_were_made": "A learned potential (a NEP) cooled 6 melts of about 100 atoms (starting temperature 1200 K) at 0.7 to 6.3 K/ps, under 0.3 GPa, and another, PET-MAD, annealed them. VASP, in r²SCAN+rVV10 without spin, then relaxed each glass's atoms and volume at 0 K. The melts were cooled under a load, which was chosen to bring six trial glasses near their measured densities. So fast a quench leaves more disorder than a real glass has, and the composition may really crystallise or unmix.", "remarks": ["Some of these results are doubtful; see the notes after them."], "cells": 5, "density": {"method": "The volume that VASP's r²SCAN+rVV10 gave after the learned potential's quench.", "known_error": "It was about 4% under the measured density in 32 chalcogenide glasses and films.", "g_per_cm3": 6.13}, "thermal_conductivity": {"method": "Calculated by the harmonic theory of Allen and Feldman, in r²SCAN+rVV10 without spin, by our plane-wave PAW DFT code. That relaxed each cell's atoms again at its volume, to 0.003 eV/Å, and found its force constants by perturbation theory, at 300 eV and Γ. They were interpolated to 4×4×4 wavevectors. The long-ranged forces of the Born charges are left out in every cell, where the filled and empty levels at that k-point, which may be a defect's, lie within 0.5 eV, and the levels there are smeared by 0.05 eV. A mode's diffusivity sums its couplings to the others by the heat flux, and we gave that sum's delta function a Gaussian's standard deviation of 0.27 to 0.28 meV, which is four spacings of the lower half of the modes. The modes have Bose–Einstein statistics, and the structure is frozen at every temperature. Anharmonicity, the long free paths of sound waves, any electrons' heat and a film's interfaces are left out.", "known_error": "It usually reads low, and it failed its check on changes. For about 35 chalcogenide glasses and films at room temperature, it gave a median of about 0.75 of the measured value, and 0.6 to 1.15 for eight in ten. Most bulk selenides read about 0.7, as did Ge₂Sb₂Te₅, the best-measured film, while one laboratory's films and two Te-rich glasses mostly read high. It followed the changes among bulk Ge–Ga–Se glasses, but among like tellurides it did worse than assuming none. Other temperatures are unchecked, and many such glasses soften or crystallise below 600 K.", "numerical_tests": "In tests on about ten chalcogenide cells, another k-point moved the value at 300 K by up to 4%, and the recommended 500 eV by about 1% at most. Leaving out the Born charges' forces lowered it by 2 to 6%. VASP's force constants, with our own sum, gave 7% more in one cell. Twice the atoms moved GeSe₂'s by −1 ± 3%.", "at_300_k_w_per_m_k": 0.185, "its_standard_error_over_the_cells": 0.006, "by_cell_at_300_k_w_per_m_k": {"1": 0.204, "2": 0.191, "3": 0.175, "4": 0.177, "5": 0.179}, "thermal_diffusivity_at_300_k_mm2_per_s": 0.153, "by_temperature_w_per_m_k": {"100 K": 0.173, "150 K": 0.18, "200 K": 0.183, "250 K": 0.184, "300 K": 0.185, "400 K": 0.186, "500 K": 0.186, "600 K": 0.186}}, "minimum_thermal_conductivity": {"method": "Cahill and Pohl's formula, for comparison, with the speeds of sound from Voigt's averages of VASP's r²SCAN+rVV10 elastic constants. For those a learned potential proposed how the ions follow a strain.", "known_error": "It reads high. For about 35 chalcogenides, the value at 300 K was a median 1.3 times the measured one, and 1.1 to 2.1 for eight in ten. Such cells' Young's moduli average about 14% under the measured ones, so the speeds are probably a little low.", "longitudinal_and_transverse_speeds_km_per_s": [2.49, 1.36], "at_300_k_w_per_m_k": 0.27, "at_high_temperature_w_per_m_k": 0.28}, "thermodynamics": {"method": "Our harmonic sums over the same r²SCAN+rVV10 modes of our DFT code, at constant volume.", "known_error": "They weren't checked against measurements. They leave out anharmonicity, expansion, the glass transition and the configurational entropy.", "heat_capacity_j_per_g_k": {"100 K": 0.172, "150 K": 0.187, "200 K": 0.193, "250 K": 0.196, "300 K": 0.198, "400 K": 0.2, "500 K": 0.201, "600 K": 0.201}, "vibrational_entropy_at_300_k_j_per_k_and_mole_of_atoms": 50.2, "zero_point_energy_mev_per_atom": 16.8}, "vibrations": {"method": "Our sums over the same harmonic r²SCAN+rVV10 modes and Allen–Feldman diffusivities of our DFT code, with the cells pooled. A participation ratio is 1 where all atoms share a mode's energy equally.", "known_error": "They weren't checked against measurements. In four cells of various glasses, VASP's wavenumbers agreed within about 5 cm⁻¹ (root mean square). So small a cell describes the lowest band poorly, and overstates a localised mode's participation ratio.", "columns": ["per cent of the modes", "their mean diffusivity in mm²/s", "per cent of the conductivity at 300 K", "their mean participation ratio at Γ"], "by_wavenumber_per_cm": {"0 to 20": [3.2, 0.559, 11.9, 0.43], "20 to 40": [12.9, 0.307, 26.3, 0.51], "40 to 60": [17.5, 0.222, 25.8, 0.53], "60 to 80": [14.4, 0.165, 15.7, 0.47], "80 to 100": [9.3, 0.093, 5.7, 0.28], "100 to 120": [9.1, 0.066, 3.9, 0.22], "120 to 140": [12.9, 0.067, 5.6, 0.31], "140 to 160": [14.9, 0.046, 4.4, 0.27], "160 to 180": [5.7, 0.016, 0.6, 0.13], "180 to 200": [0.2, 0.003, 0.0, 0.04]}}, "notes_on_the_results": {"remarks": ["3 of the 6 melts showed Bragg peaks at first, and ended amorphous only when cooled again, faster.", "1 of the 6 melts ended with crystallites or stacked layers, and is left out."]}, "run_times": ["r²SCAN+rVV10 relaxation, perturbation theory and Allen–Feldman sums in our DFT code, 5 runs (100 atoms): 2,601 to 3,114 s each on 16 vCPUs (AMD EPYC)."]}